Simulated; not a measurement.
{"formula": "Hf2TiFe", "space_group": "Imm2", "property": "Bader charges", "method": {"name": "r²SCAN, with Bader's analysis of the density", "program": "our DFT code", "known_error": "In our tests on over 100 crystals, our DFT code's and VASP's mean charges of an element differed by 0.01 e in the median, and by about 0.3 e at most, in perchlorates, where our DFT code's match a calculation with all the electrons."}, "notes": ["Sites are numbered by element in the order of the structure's list, and are given only where an element's atoms differ by 0.05 e or more.", "A Bader charge is not an oxidation state: in a salt it's usually smaller, and in an alloy it also counts how the atoms share the space.", "Our own script averages the atoms' charges, and gives any maximum of the density on a bond between two like atoms of a non-metal or metalloid to those atoms.", "Electrons between the atoms, as in an electride, count as an atom's unless the density has a maximum there.", "The values leave out spin–orbit coupling.", "The remaining notes are on the crystal's structure and ground state.", "r²SCAN puts the magnetic metals Cr, Fe and Co too low in energy beside many of their compounds, so one that has been made can seem unstable, most of all where that element is among its competing phases.", "r²SCAN can give a metal moments that are too large, or that the real one lacks, and can choose the wrong order."], "values": {"mean_charges_e": {"Hf": 0.58, "Ti": 0.65, "Fe": -1.82}, "charges_of_unlike_sites_e": {"Hf1": 0.37, "Hf2": 0.8}, "mean_basin_volumes_Å3": {"Hf": 18.4, "Ti": 13.5, "Fe": 20.5}}, "structure": {"cell": {"a": 3.201, "b": 4.653, "c": 9.509}, "sites": [["Hf", "2a", 0, 0, 0], ["Hf", "2b", 0, 0.5, 0.2162], ["Ti", "2a", 0, 0, 0.4254], ["Fe", "2b", 0, 0.5, 0.7253]], "relaxed_in": "r²SCAN", "starting_structure": "a calculated one from the Alexandria database"}, "ground_state": {"method": "r²SCAN", "program": "our DFT code", "energy_above_hull_meV_per_atom": 78, "magnetic_order": "antiferromagnetic"}, "run_times": {"this_property": ["Our DFT code, r²SCAN single point with Bader charges (16 atoms, 768 k-points, spin-polarised): 13 min on 16 vCPUs (Intel Xeon)."]}}